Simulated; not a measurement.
{"formula": "RbAgYCl6", "space_group": "C2", "property": "refractive index and optical absorption", "method": {"name": "r²SCAN+rVV10 by independent particles, moved to HSE06's gap, without excitons, local fields, phonons or spin–orbit coupling", "program": "dft", "known_error": "We have no test on magnets, and in our tests on 54 other crystals with direct gaps over 1.2 eV, it missed the refractive index measured below the gap by 3% on average."}, "notes": ["The onsets share the error of HSE06's gap. We have no test on such magnets, and in our tests on 44 magnetic insulators of 3d metals HSE06 missed the measured gap by 0.7 eV on average.", "The remaining notes are on the crystal's structure and ground state.", "Without a U, the gap in r²SCAN+rVV10 of a compound with moments on an open d shell can be several times too narrow.", "r²SCAN+rVV10 can choose the wrong magnetic order, or give one to a crystal that really has none."], "caution": "Some of these results are doubtful; see the notes after them.", "structure": {"cell": {"a": 7.082, "b": 11.212, "c": 7.099, "beta": 94.46}, "sites": [["Rb", "2a", 0, 0, 0], ["Ag", "2b", 0, 0.3153, 0.5], ["Y", "2b", 0, 0.6617, 0.5], ["Cl", "4c", 0.124, 0.4749, 0.7139], ["Cl", "4c", 0.1815, 0.7952, 0.7456], ["Cl", "4c", 0.1865, 0.163, 0.6877]], "relaxed_in": "r²SCAN+rVV10", "starting_structure": "a calculated one from the Alexandria database"}, "values": {"refractive_index_at_long_wavelengths": 1.79, "electronic_permittivity": 3.21, "refractive_index_at_589_nm": 1.87, "refractive_index_at_589_nm_by_polarisation": {"at 35° from a": 1.57, "at 39° from c": 1.96, "along b": 2.05}, "birefringence_at_long_wavelengths": 0.217, "birefringence_at_589_nm": 0.481, "abbe_number": null, "onset_of_direct_absorption_at_1_per_μm_eV": 1.73, "onset_above_band_gap_eV": 0.12, "onset_of_direct_absorption_at_10_per_μm_eV": 2.54, "direct_absorption_at_589_nm_per_μm": 0.28, "efficiency_of_an_ideal_solar_cell_0.5_μm_thick_by_direct_absorption_percent": 13.8}, "ground_state": {"method": "r²SCAN+rVV10", "program": "dft", "energy_above_hull_meV_per_atom": 71, "magnetic_order": "antiferromagnetic", "kind_of_order_is_decided_in_this_method": false}, "notes_on_the_results": {"notes": ["Every transition is moved up by 0.98 eV, which makes the least direct gap 1.73 eV, as in HSE06. The band gap in HSE06 is 1.62 eV, and without phonons nothing is absorbed between the two.", "The transition across r²SCAN+rVV10's least direct gap is forbidden or nearly so: its Kane energy 2|p|²/m is under 0.01 eV. No transition at that point up to 3.0 eV higher has a mean Kane energy of 1 eV.", "Some polarisation reaches 1 per μm at 1.73 eV, and each has done so by 1.93 eV. But they don't all reach it at once until 2.83 eV.", "Up to 9 eV, the mean ε₂, smoothed by 0.1 eV, has 6 peaks, of which the lowest in energy and the most prominent are 0.40 at 2.0 eV, 2.0 at 2.7 eV, 1.9 at 4.5 eV and 3.0 at 7.3 eV.", "Light of 589 nm lies above the direct gap, so the index there is the real part of a complex one, which we haven't tested and which can change fast with the wavelength. The mean index rises by 0.3902 from 656 to 486 nm, for an Abbe number of 2.2, which doesn't count, since the crystal absorbs at or near those wavelengths.", "Sunlight (AM1.5G) offers 25.0 mA/cm² above the band gap of 1.62 eV, of which a film 500 nm thick on a mirror, with no reflection at its front, absorbs 11.6 by direct transitions. With only the radiative loss of a perfect absorber with that gap, a film's efficiency would be 13.8%. That is as uncertain as the absorption near the edge.", "The shift exceeds the gap that it corrects, so the strength of the absorption near the edge is uncertain. Where that absorption is strong, the index is uncertain too, even at long wavelengths. In a magnet one shift for all transitions is crude, and those within an ion's own shell, which colour many such crystals, are missing.", "The remaining notes are on the crystal's structure and ground state.", "The magnetic order is undecided, since the lowest states are too close to rank with confidence.", "The gap depends on the order: in r²SCAN+rVV10 and on the same k-points, another state, with a net moment of 1.0 μB per formula unit, has a gap that is 0.06 eV narrower."]}, "run_times": {"this_property": ["HSE06 single point with band energies (18 atoms, 18 k-points, bands at 5 k-points, spin-polarised): 73 s on 32 vCPUs (Intel Xeon).", "r²SCAN+rVV10 single point with independent-particle optics (18 atoms, 64 k-points, 32-point k-mesh for the optics, 189 bands, k·p interpolation between the k-points, spin-polarised): 3.3 min on 16 vCPUs (Intel Xeon).", "r²SCAN+rVV10 single point with independent-particle optics (18 atoms, 64 k-points, 1 k-point for the optics, 39 empty bands, spin-polarised): 82 s on 16 vCPUs (AMD EPYC).", "Together these used 1.9 vCPU-hours."]}}